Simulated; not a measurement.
{"defect": "interstitial Zn", "place": "0.5 Å into the amorphous HfO₂ from interface 2, amorphous InGaZn₄O₇ over amorphous HfO₂", "stack": "amorphous HfO₂ on amorphous InGaZn₄O₇", "series": ["interstitial Zn in a stack of amorphous HfO₂ on amorphous InGaZn₄O₇, by its depth at interface 2, amorphous InGaZn₄O₇ over amorphous HfO₂"], "model": "The clean cell has 263 atoms and is 11.0 × 11.0 Å in the plane. It repeats 14 Å of amorphous InGaZn₄O₇ and 12 Å of amorphous HfO₂, with no vacuum. The periodic stack has 14 Å of amorphous InGaZn₄O₇ and 12 Å of amorphous HfO₂, with two abrupt interfaces and no hydrogen. Both glasses were melted and quenched together, with walls to keep their cations from mixing, on the learned potential NEP89, and then annealed on the learned potential PET-MAD, while a restraint kept the layers from polarising along the normal. This one was chosen from 10 that r²SCAN relaxed, by their energies, gaps, built-in fields and odd coordinations. r²SCAN aged it by keeping whichever of 560 local disturbances lowered it, and relaxed its atoms and its period at a fixed area. It is one model of many possible local structures.", "method": "Plane-wave PAW DFT in our DFT code, with waves that fade out about a cutoff of 510 eV and end at 561, the one k-point (¼, ¼, ¼) and 0.01 eV of Gaussian smearing. The meta-GGA r²SCAN and the screened hybrid HSE06 each relaxed all the atoms, at a fixed lattice. The learned potential PET-MAD, which knows no charge, relaxed 76 starts near this site and proposed 24 forms. Rough neutral single points, and then the relaxed states' orbitals, suggested which charges could be stable with the Fermi level between about -0.2 and 4.1 eV on HSE06's scale below. No charge past ±4 was tried, nor past ±2 in a cell that differs from the clean one only by an O atom or an added H. r²SCAN relaxed the likeliest forms, and some that were built by rule, with the charge +2, +1 or 0. In each charge that it held, it also relaxed any new form among the lowest two that another learned potential found from those forms and 32 or more distortions. That search had two rounds, whose starts and forms are counted together, repeats included. The second had more and other distortions, and handed up to twice as many forms to r²SCAN. HSE06 relaxed the lowest of them and further starts, with the charge +2 or +1. Each charge's lowest state was then solved again, in every functional, with a free spin and a search for lower electronic states. A charge counts only if it stays at the defect. Its periodic images are removed by this study's own solution of Komsa and Pasquarello's model, with a Gaussian charge and a fitted dipole between layers of calculated permittivity, lined up at the far atoms. As a check, HSE06 relaxed each state again in a cell of twice the area, without that search. A layer's band edges are calculated apart, in the same functional on a k-mesh, and lined up by the potential at its inner atoms. They are the bulk material's, and lack a thin layer's confinement, though a monolayer's are those of the lone sheet. A crystal's have r²SCAN's shift from spin–orbit coupling, which nothing else has, and a glass's lie in the tails of its bands. No energy has vibrations or temperature.", "known_errors": "Against 10 measured levels of dangling bonds at Si and SiC under SiO₂, HSE06 was 0.58 eV off on average (28% of the gap). That failed our check, as it did no better between like cases than predicting no change. On Si its +1/0 levels were on average 0.31 eV too low (28%), and its 0/−1 levels 0.13 eV too high (12%). On SiC those of a C adatom over a second-layer C, which may not be the measured centre, were 2.01 eV too high (62%). Against 46 measured levels of main-group defects in bulk crystals, placed in the middle of such stacks' channels, HSE06 gave a value for 43, and was 0.13 eV off on average (7% of the gap). That missed our marks, but beat predicting no change between like cases. Against 24 measured levels of transition metals placed likewise, HSE06 was 0.18 eV off on average (13% of the gap). That passed our check. Against 9 measured levels in insulators, which are less surely assigned, HSE06 gave a value for 7, and was 0.54 eV off on average (8% of the insulator's calculated gap), mostly too low. That missed our marks, but beat predicting no change between like cases. Against 36 measured valence offsets at insulators, HSE06 was 0.73 eV off on average (36% of their size), mostly too low. That missed our marks, but beat predicting no change between like cases. HSE06's isotropic hyperfine couplings were a median of 22% from 9 measured ones. That missed our marks, but beat predicting no change between like cases. A 4×4 k-mesh moved r²SCAN's formation energies of seven defects by up to 0.03 eV (about 1%) in a stack on Si that is 12 Å wide, and a Si vacancy's by 0.18 eV (about 5%) in one of 11 Å. The search for forms had one round unless the method says two, and it can miss a lower one, above all in a glass. After one round, a harder search put some charge over 0.1 eV lower in r²SCAN in 18 of 70 random defects, by 0.55 eV on average (19% of those formation energies) and up to 1.3. After two, a third round did so in 8 of 50 others, by 0.47 eV on average (23% of those formation energies) and up to 1.0. A state with fewer than two unpaired electrons had our DFT code's light search for lower electronic states, and its standard one lowered none of 180 such states. In 139 defects, VASP's r²SCAN levels on the same structures differed by 0.02 eV on average (0.8% of the first layer's HSE06 gap).", "notes": ["None of the other charges that were tried gave HSE06 a deep level in that range. This cell can't show a shallow level.", "The defect may have further levels in its own layer's wider gap, since a charge whose orbital lies in the bands of amorphous InGaZn₄O₇ can't be kept on it here."], "conventions": "Edges, levels and orbitals count from each functional's own valence edge of amorphous InGaZn₄O₇, where that layer comes nearest to the defect. A formation energy has the Fermi level there, and exchanges atoms with hcp Zn. A solid element has its r²SCAN structure, a dense k-mesh, and no spin unless it's Cr, Mn, Fe, Co or Ni. A hybrid's energy for a metal is a doubtful zero, as the program often warned there of an unstable state, and its search lowered Co and Ni by 0.1 to 0.3 eV an atom. Atoms keep their numbers in the clean stack. The near atoms' places count from the defect's centre, with z across the layers. Each is at its periodic image nearest that, so a bond may cross the cell's edge. An IAO charge is an atom's charge in our DFT code's intrinsic atomic orbitals.", "band_edges_eV": {"HSE06": {"amorphous InGaZn₄O₇": {"valence": 0.0, "conduction": 2.47}, "amorphous HfO₂": {"valence": 0.0, "conduction": 5.55}}, "HISS": {"amorphous InGaZn₄O₇": {"valence": 0.0, "conduction": 3.4}, "amorphous HfO₂": {"valence": -0.03, "conduction": 6.32}}, "TASK": {"amorphous InGaZn₄O₇": {"valence": 0.0, "conduction": 2.25}, "amorphous HfO₂": {"valence": -0.19, "conduction": 5.13}}, "r²SCAN": {"amorphous InGaZn₄O₇": {"valence": 0.0, "conduction": 1.32}, "amorphous HfO₂": {"valence": -0.12, "conduction": 4.33}}}, "lowest held charges as the Fermi level rises through the gap of amorphous InGaZn₄O₇": {"HSE06": ["+2"], "HISS": ["+2"], "TASK": ["+2"], "r²SCAN": ["+2"]}, "charge_states": [{"charge": "+2", "formation_energy_eV": {"HSE06": -5.95, "HISS": -7.11, "r²SCAN": -4.32}, "in_HSE06": {"net_spin_moment_mu_B": 0, "atoms": [{"atom": "Zn264", "bonds_angstrom": {"O255": 1.968, "O108": 2.024, "O242": 2.055, "O257": 2.115, "O263": 2.26}, "iao_charge": 1.52}, {"atom": "Zn45", "bonds_angstrom": {"O198": 1.886, "O257": 1.993, "O222": 2.098, "O249": 2.102}, "bond_angles_degrees": [91.6, 105.2, 110.6, 114.2, 116.0, 116.8], "iao_charge": 1.46, "iao_charge_in_the_clean_stack": 1.5}, {"atom": "O242", "bonds_angstrom": {"Zn264": 2.055, "Hf179": 2.063, "In17": 2.181, "Hf147": 2.25}, "bond_angles_degrees": [89.5, 99.6, 103.1, 105.7, 121.3, 128.5], "iao_charge": -0.9, "iao_charge_in_the_clean_stack": -0.9}, {"atom": "Zn60", "bonds_angstrom": {"O208": 1.87, "O252": 1.896, "O74": 2.12}, "bond_angles_degrees": [99.9, 106.1, 150.1], "iao_charge": 1.47, "iao_charge_in_the_clean_stack": 1.48}, {"atom": "O222", "bonds_angstrom": {"Ga5": 1.903, "Zn65": 1.979, "Zn45": 2.098}, "bond_angles_degrees": [98.0, 111.0, 128.2], "iao_charge": -1.17, "iao_charge_in_the_clean_stack": -1.16}, {"atom": "O223", "bonds_angstrom": {"Zn41": 1.891, "Zn58": 1.99, "In13": 2.112}, "bond_angles_degrees": [98.6, 104.4, 131.1], "iao_charge": -1.22, "iao_charge_in_the_clean_stack": -1.25}], "new_bonds_angstrom": {"Zn45–O222": 2.1, "Zn60–O74": 2.12, "O108–Zn264": 2.02, "O242–Zn264": 2.06, "O255–Zn264": 1.97, "O257–Zn264": 2.11, "O263–Zn264": 2.26}, "broken_bonds_angstrom": {"Zn45–O242": 2.97, "Zn60–O222": 2.83, "Zn60–O223": 2.67}, "largest_move_of_a_host_atom_angstrom": {"within 5 Å": 1.02, "beyond": 0.5}, "included_correction_for_periodic_images_eV": 0.11, "near_atoms_angstrom": {"Zn264": [0.0, 0.0, 0.0], "O255": [-0.29, 1.74, -0.88], "O108": [0.82, -1.43, -1.17], "O242": [1.94, 0.68, 0.0], "O257": [-0.06, -1.56, 1.43], "O263": [-2.25, 0.01, 0.2], "Hf151": [-2.15, 1.29, -1.51], "O211": [-1.49, -0.35, -2.53], "In18": [-1.87, -0.76, 2.23], "Zn45": [1.45, -0.83, 2.52], "O249": [1.07, 1.23, 2.67], "Hf183": [0.06, -3.21, -0.45], "Hf179": [3.05, -0.8, -0.93], "Hf147": [1.78, 2.27, -1.58], "O224": [1.06, 0.95, -3.09], "Hf146": [0.12, -1.39, -3.23], "O126": [-1.97, 1.21, 2.84], "In17": [2.61, 2.19, 1.43], "O198": [3.19, -1.25, 1.94], "Zn41": [0.35, -3.5, 2.69], "O222": [0.78, -1.83, 4.23], "Zn58": [-2.46, -4.14, 1.64], "O252": [-2.77, -1.25, 4.19], "O223": [-1.36, -4.01, 3.3], "Zn65": [0.41, -0.25, 5.36], "Zn60": [-1.76, -2.36, 5.35], "Ga5": [1.67, -3.19, 5.22], "O74": [-0.91, -0.88, 6.62], "In13": [-0.78, -5.48, 4.7], "O208": [-1.52, -3.99, 6.23]}}, "change of HSE06's formation energy in a cell of twice the area, eV": 0.05, "higher_forms_without_the_electronic_search": {"r²SCAN": [{"eV_higher": 0.57, "net_spin_moment_mu_B": 0, "new_bonds_angstrom": {"Zn45–O222": 2.1, "Zn60–O74": 2.1, "O108–Zn264": 2.29, "O126–Zn264": 2.16, "O242–Zn264": 2.05, "O255–Zn264": 1.98, "O263–Zn264": 2.23}, "broken_bonds_angstrom": {"Zn23–O215": 2.57, "Zn30–O126": 3.53, "Zn45–O242": 3.02, "Zn60–O222": 2.68, "Zn60–O223": 2.65, "Hf166–O207": 2.91}}]}}], "charges_tried_and_not_held": {"HSE06": {"+1": "an electron lay in the stack's own empty states, wholly or in part"}, "r²SCAN": {"+1": "an electron lay in the stack's own empty states, wholly or in part", "0": "an electron lay in the stack's own empty states, wholly or in part"}}, "agreement_of_the_functionals": {"formation_energies_of_one_sign": "1 of 1"}, "run_times": ["r²SCAN relaxation in our DFT code, 6 runs (263 to 264 atoms): 108 to 350 s each on 16 vCPUs (AMD EPYC).", "search of the defect's forms with the learned potential PET-MAD, 2 runs (264 atoms): 342 to 457 s each on 16 vCPUs (Intel Xeon).", "r²SCAN single point with a search for lower states in our DFT code, 2 runs (263 to 264 atoms): 173 to 261 s each on 32 vCPUs (AMD EPYC).", "r²SCAN rough single points on the proposed forms in our DFT code, 3 runs (264 atoms): 231 to 574 s each on 16 vCPUs (Intel Xeon, Intel Xeon 6975P-C).", "relaxations with a learned potential, and not DFT, 2 runs (264 atoms): 8 to 9 s each on one shared H100.", "r²SCAN relaxation in our DFT code, 4 runs (263 to 264 atoms): 16 to 25 s each on one H100.", "HSE06 relaxation in our DFT code, 2 runs (263 to 526 atoms): 42 to 44 s each on one H200.", "HSE06 single point with a search for lower states in our DFT code (263 atoms): 1,211 s on 32 vCPUs (AMD EPYC).", "HSE06 relaxation in our DFT code, 3 runs (264 to 527 atoms): 26 to 81 s each on one H100.", "HSE06 single point with a search for lower states in our DFT code (264 atoms): 63 s on one H100.", "HISS single point with a search for lower states in our DFT code (264 atoms): 82 s on one H100.", "HISS single point with a search for lower states in our DFT code (263 atoms): 1,617 s on 32 vCPUs (AMD EPYC).", "TASK single point with a search for lower states in our DFT code (264 atoms): 20 s on one H100.", "TASK single point with a search for lower states in our DFT code (263 atoms): 174 s on 32 vCPUs (AMD EPYC)."]}